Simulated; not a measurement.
{"formula": "Sc2AgAu", "space_group": "P4/mmm", "property": "orbital make-up of the electronic states", "method": {"name": "r²SCAN, with Löwdin's projections of the states", "program": "our DFT code", "known_error": "In our tests on 61 crystals, our DFT code and VASP agreed within 0.05 eV on a centre and 1 point on a share nine times in ten, but another choice of orbitals often changes a share by 10 to 60% of itself, and typically moves a centre by 0.1 eV, or by 0.3 for an early metal's d and 0.7 for a metal's p."}, "notes": ["Our DFT code projects the states on free atoms' orbitals, made orthogonal by Löwdin's method, and our own script averages over energy, so counts and shares are approximate.", "A shell's centre is the mean energy of the middle 80% of its filled states, over all its element's atoms, and its marks are the means around their 10% and 90% points. Its count includes its share of the bonds, so a formally empty shell has one too.", "Energies are from the Fermi level, and states are counted down to −12 eV, or −17 for Sc 3d. A shell may have gaps between its marks, so its centre is a mean and needn't be a level. Weight in a distant band can pull a mark far out, and the centre too.", "Densities of states are of both spins, and are converged to about 5%, except beside narrow peaks and in dips. Those at the Fermi level are averaged over about 0.1 eV, so beside a steep edge they take in its tail.", "The rest of the states lies in shells that aren't named, such as most elements' outer s, or in no orbital, as between the atoms. Most metals' empty p shells aren't projected on, so their neighbours' counts and shares take in part of that weight.", "The d shell of Sc is wide enough to take in part of the neighbours' states, so its weight in the filled states and at the Fermi level can be too high.", "These states are calculated without spin–orbit coupling, which would split Au 5d."], "caution": "The crystal's structure or ground state is in some doubt; see the notes after the results.", "structure": {"cell": {"a": 3.402, "c": 6.787}, "sites": [["Sc", "2g", 0, 0, 0.2546], ["Ag", "1c", 0.5, 0.5, 0], ["Au", "1d", 0.5, 0.5, 0.5]], "relaxed_in": "r²SCAN", "starting_structure": "a calculated one from the Open Quantum Materials Database"}, "values": {"filled_shells": {"Sc 3d": {"electrons_per_atom": 1.9, "centre_eV": -2.11, "lower_mark_eV": -5.6, "upper_mark_eV": -0.2}, "Ag 4d": {"electrons_per_atom": 9.7, "centre_eV": -5.31, "lower_mark_eV": -5.8, "upper_mark_eV": -4.6}, "Au 5d": {"electrons_per_atom": 9.6, "centre_eV": -5.26, "lower_mark_eV": -6.0, "upper_mark_eV": -4.2}}, "states_at_the_fermi_level_per_eV_per_atom": 0.65, "mean_states_per_eV_per_atom_in_ranges_from_the_fermi_level": {"−1.5 to 0 eV": 0.57, "−0.3 to 0 eV": 0.63, "0 to 0.3 eV": 0.73, "0 to 1.5 eV": 1.16}, "shares_at_the_fermi_level_percent": {"Sc 3d": 65, "Au 5d": 3, "Ag 4d": 3, "the rest": 29}, "states_at_the_fermi_level_per_eV_per_atom_of_its_element": {"Sc 3d": 0.84, "Ag 4d": 0.073, "Au 5d": 0.082}}, "ground_state": {"method": "r²SCAN", "program": "our DFT code", "energy_above_hull_meV_per_atom": 23, "magnetic_order": "none"}, "notes_on_the_results": {"notes": ["Within 1.5 eV of the Fermi level the density of states, per eV and atom and averaged over about 0.1 eV, is highest (1.86) at +0.65 eV. It stays above half of that from +0.28 to +0.78 eV. Within 1.5 eV of the Fermi level it is lowest (0.26) at the lower end of that range.", "The remaining notes are on the crystal's structure and ground state.", "Another structure of this formula, one from the Materials Project in space group Fm-3m, lies 8 meV per atom below the crystal."]}, "run_times": {"this_property": ["Our DFT code, r²SCAN single point with density of states (4 atoms, 600 k-points, 3,610-point k-mesh for the density of states): 37 s on 4 vCPUs (Intel Xeon)."]}}